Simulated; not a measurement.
{"formula": "CaMg14CrO16", "space_group": "Pmmm", "property": "dielectric response", "method": {"name": "r²SCAN+U (U = 1 eV on Cr) finite displacements for the vibrations and the Born charges, by forces and Berry phases, and HSE06 perturbation theory for the electronic permittivity, at 0 K, in its magnetic order", "program": "dft", "known_error": "In our tests of this method on magnetic insulators in which HSE06 gave a value, most of them with a U, the electronic permittivity was typically 5% from the measured one (12 crystals, whose mean errors reached 10%), and the static one typically 7% (15, many measured at room temperature, whose mean errors reached 21%)."}, "notes": ["Perturbation theory here doesn't take r²SCAN with spin, so the electronic permittivity is HSE06's, on the same structure.", "But for a few atoms, the crystal's cell is nearly 16 copies of a smaller one. The smaller cell's bands and phonon branches are folded into this one's zone, so a gap may be direct, or a state or mode lie at Γ, only by that folding.", "The indices and the reflectance, at normal incidence, hold well below the gap and above the vibrations, and the polarisability is by Clausius and Mossotti's relation. A single permittivity is a mean over directions, and the single index and the reflectance follow from the mean electronic permittivity. The principal indices are listed lowest first, and the birefringence is their spread.", "Tensors have x along a and y in the plane of a and b, and a Born tensor is that of the atom at its site's listed position, with a row for each direction of the field. An element's sites are numbered in the structure's order.", "The listed frequencies are harmonic, at Γ and transverse, with each degenerate set given once. Stability away from Γ wasn't calculated.", "The remaining notes are on the crystal's structure and ground state.", "In our tests on oxides, the gap in r²SCAN with a U missed measured ones by 0.5 eV on average, and was about as often too wide as too narrow.", "r²SCAN+U can choose the wrong magnetic order, or give one to a crystal that really has none."], "caution": "Some of these results are doubtful; see the notes after them.", "values": {"static_permittivity": 11.3, "electronic_permittivity": 3.16, "ionic_permittivity": 8.12, "refractive_index": 1.78, "principal_refractive_indices": [1.77, 1.773, 1.788], "birefringence": 0.018, "reflectance_below_the_gap": 0.078, "electronic_polarisability_Å3_per_formula_unit": 31.1, "static_permittivity_tensor": [[11.6, 0, 0], [0, 10.3, 0], [0, 0, 12.0]], "electronic_permittivity_tensor": [[3.2, 0, 0], [0, 3.14, 0], [0, 0, 3.13]], "born_charges_e": [{"site": "Ca", "mean": 2.4, "tensor": [[2.5, 0, 0], [0, 2.51, 0], [0, 0, 2.2]]}, {"site": "Mg1", "mean": 1.99, "tensor": [[1.98, 0, 0], [0, 1.98, 0], [0, 0, 2.02]]}, {"site": "Mg2", "mean": 2.0, "tensor": [[1.96, 0, 0], [0, 1.96, 0], [0, 0, 2.07]]}, {"site": "Mg3", "mean": 1.99, "tensor": [[2.02, 0, 0], [0, 2.04, 0], [0, 0, 1.92]]}, {"site": "Mg4", "mean": 2.03, "tensor": [[2.02, 0, 0], [0, 2.01, 0], [0, 0, 2.08]]}, {"site": "Mg5", "mean": 2.01}, {"site": "Mg6", "mean": 2.01, "tensor": [[2.04, 0, 0], [0, 1.94, 0], [0, 0, 2.05]]}, {"site": "Mg7", "mean": 2.01, "tensor": [[1.99, 0, 0], [0, 2.02, -0.09], [0, -0.07, 2.03]]}, {"site": "Cr", "mean": 1.94, "tensor": [[1.95, 0, 0], [0, 2.09, 0], [0, 0, 1.77]]}, {"site": "O1", "mean": -2.17, "tensor": [[-2.52, 0, 0], [0, -2.07, 0], [0, 0, -1.93]]}, {"site": "O2", "mean": -2.01, "tensor": [[-1.99, 0, 0], [0, -2.0, 0], [0, 0, -2.05]]}, {"site": "O3", "mean": -1.94, "tensor": [[-2.47, 0, 0], [0, -1.63, 0], [0, 0, -1.71]]}, {"site": "O4", "mean": -2.04, "tensor": [[-2.03, 0, 0], [0, -1.97, 0], [0, 0, -2.14]]}, {"site": "O5", "mean": -2.03, "tensor": [[-1.77, 0, 0], [0, -2.58, 0], [0, 0, -1.72]]}, {"site": "O6", "mean": -2.02, "tensor": [[-1.99, 0, 0], [0, -1.99, 0], [0, 0, -2.1]]}, {"site": "O7", "mean": -2.05, "tensor": [[-1.99, 0, 0], [0, -2.04, 0], [0, 0, -2.13]]}, {"site": "O8", "mean": -2.04, "tensor": [[-2.01, 0, 0], [0, -1.86, 0], [0, 0, -2.26]]}, {"site": "O9", "mean": -2.0, "tensor": [[-2.0, 0, 0], [0, -2.0, 0.03], [0, 0.02, -2.01]]}], "infrared_active_frequencies_cm-1": [175, 180, 184, 193, 225, 245, 253, 260, 266, 268, 273, 276, 284, 284, 296, 296, 315, 321, 338, 338, 338, 341, 344, 350, 352, 354, 366, 372, 384, 386, 386, 389, 395, 397, 404, 406, 420, 421, 436, 445, 449, 462, 464, 469, 483, 522, 524, 528, 548, 548, 567, 593, 597, 606, 656], "permittivity_that_each_adds": [0.0, 0.02, 0.05, 0.02, 0.12, 0.0, 0.06, 0.0, 0.35, 0.06, 0.0, 0.02, 0.01, 0.0, 0.04, 0.22, 0.0, 0.49, 0.57, 0.0, 1.18, 0.01, 0.67, 0.64, 0.05, 0.99, 0.05, 0.37, 1.31, 0.01, 0.03, 0.02, 0.06, 0.2, 0.01, 0.01, 0.0, 0.01, 0.02, 0.0, 0.0, 0.0, 0.0, 0.02, 0.04, 0.03, 0.0, 0.0, 0.13, 0.0, 0.0, 0.08, 0.02, 0.04, 0.06], "other_optical_frequencies_cm-1": [207, 209, 215, 216, 231, 250, 299, 302, 306, 308, 308, 316, 324, 338, 345, 349, 352, 352, 362, 370, 374, 401, 403, 404, 408, 409, 410, 420, 450, 459, 464, 466, 483, 509, 575, 608, 630, 673], "highest_polar_longitudinal_frequency_cm-1": 730}, "structure": {"cell": {"a": 4.276, "b": 8.463, "c": 8.597}, "sites": [["Ca", "1a", 0, 0, 0], ["Mg", "1c", 0, 0, 0.5], ["Mg", "1g", 0, 0.5, 0.5], ["Mg", "2o", 0.5, 0.2553, 0], ["Mg", "2p", 0.5, 0.2507, 0.5], ["Mg", "2s", 0.5, 0, 0.2564], ["Mg", "2t", 0.5, 0.5, 0.2537], ["Mg", "4u", 0, 0.2538, 0.256], ["Cr", "1e", 0, 0.5, 0], ["O", "1b", 0.5, 0, 0], ["O", "1d", 0.5, 0, 0.5], ["O", "1f", 0.5, 0.5, 0], ["O", "1h", 0.5, 0.5, 0.5], ["O", "2m", 0, 0.2631, 0], ["O", "2n", 0, 0.2497, 0.5], ["O", "2q", 0, 0, 0.2632], ["O", "2r", 0, 0.5, 0.2652], ["O", "4v", 0.5, 0.2501, 0.2494]], "relaxed_in": "r²SCAN+U (U = 1 eV on Cr)", "starting_structure": "a calculated one from the Materials Project"}, "ground_state": {"method": "r²SCAN+U", "program": "dft", "energy_above_hull_meV_per_atom": 70, "magnetic_order": "ferromagnetic", "kind_of_order_is_decided_in_this_method": false}, "notes_on_the_results": {"notes": ["Of the 8.12 that the ions add to the mean permittivity, 1.31 comes from the vibration at 384 cm⁻¹ (kinetic energy 51% O and 46% Mg), 1.18 from that at 338 cm⁻¹ (61% Mg and 34% O) and 0.99 from that at 354 cm⁻¹ (52% Mg and 43% O). The lowest vibration that adds 0.1 or more is at 225 cm⁻¹ (40% Cr, 32% Mg and 21% O), and adds 0.12. The polar vibrations' mean frequency, weighted by what each adds and taken over inverse squares, is 345 cm⁻¹.", "The lowest optical vibration's kinetic energy is 40% Cr, 30% Mg and 23% O, and the highest one's 88% O and 12% Mg.", "Where the gap without exact exchange is narrow or closed, as it is here, HSE06's electronic permittivity can be far off.", "The structure's symmetry forbids piezoelectricity.", "For comparison, the crystal was relaxed again and calculated wholly in PBEsol, with a U of 2.8 eV on Cr. Its volume there is 0.4% larger. Its gap on the k-mesh is then 0.79 eV. That gives a mean electronic permittivity of 3.56 and a static one of 12.0, with the lowest vibration at 169 cm⁻¹. That relaxation, and any run in PBEsol with phonons or Berry phases, count in this record's times, but not in its values.", "The remaining notes are on the crystal's structure and ground state.", "The lowest calculated mixture of competing phases rests on the fitted energy of Cr, with which that metal's compounds are usually off by 0.1 eV for each of its atoms, and seldom by over 0.3. Alloys and other metal-rich compounds of Cr are left out in r²SCAN+U, and one of them might lower the mixture.", "The magnetic order is undecided, since the lowest states are too close to rank with confidence.", "The gap depends on the order: in r²SCAN+U and on the same k-points, another state, with opposed spins and no net moment, has a gap that is 0.12 eV wider."]}, "run_times": {"this_property": ["r²SCAN+U finite-difference Γ-point phonons with their ground state (32 atoms, 60 k-points, spin-polarised): 13 min on 16 vCPUs (Intel Xeon).", "r²SCAN+U single point with Berry-phase polarisation, 49 runs (32 atoms, 112 k-points, spin-polarised): 18 s to 2.5 min each on 16 vCPUs (Intel Xeon), summing to 43 min.", "HSE06 single point (32 atoms, 16 k-points, spin-polarised): 2.5 min on 16 vCPUs (Intel Xeon).", "HSE06 DFPT permittivity and Born charges with their ground state (32 atoms, 16 k-points, further k-points of its own for the field's response, spin-polarised): 8.6 min on 32 vCPUs (Intel Xeon).", "PBEsol+U single point, 2 runs (32 atoms, 32 k-points, spin-polarised): 21 to 31 s each on 4 vCPUs (Intel Xeon).", "PBEsol+U single point, 2 runs (32 atoms, spin-polarised): 23 s (108 k-points) and 33 s (192 k-points) on 16 vCPUs (Intel Xeon).", "PBEsol+U search for the lowest filling of the orbitals (32 atoms, 8 k-points, spin-polarised, light settings): 17 s on 4 vCPUs (Intel Xeon).", "PBEsol+U relaxation (32 atoms, 72 k-points, spin-polarised, 5 steps): 30 s on 16 vCPUs (Intel Xeon).", "PBEsol+U single point with band energies, 2 runs (32 atoms, 108 k-points, spin-polarised): 22 s (bands at 15 k-points) and 51 s (bands at 112 k-points) on 16 vCPUs (Intel Xeon).", "PBEsol+U DFPT Γ-point phonons, permittivity and Born charges with their ground state (32 atoms, 60 k-points, further k-points of its own for the field's response, spin-polarised): 4.4 min on 16 vCPUs (Intel Xeon).", "Together these used 22 vCPU-hours."]}}